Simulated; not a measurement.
{"material": "amorphous Zr₅₅Hf₂₁Ba₁₇Sc₇ oxide", "nominal_atomic_percent": {"Ba": 6.08, "Hf": 7.51, "O": 64.22, "Sc": 2.5, "Zr": 19.68}, "how_its_cells_were_made": "The learned potential PET-MAD-S 1.6 cooled 6 melts of about 100 atoms (starting temperature 3600 to 4400 K) at 79 to 98 K/ps, with its pressure corrected to DFT's, to 45% of their starting temperature, and then to 300 K in a few ps. VASP, in r²SCAN+rVV10 without spin, then relaxed each glass's atoms and volume at 0 K. Springs kept the hot anions from pairing. So fast a quench leaves more disorder than a real glass has, and the composition may really crystallise or unmix.", "cell": "Number 6 of 6. One cell's values scatter about the glass's.", "atoms_in_the_cell": {"Ba": 7, "Hf": 7, "O": 64, "Sc": 2, "Zr": 20}, "structure": {"method": "A learned potential's quench, last relaxed in r²SCAN+rVV10 by our DFT code.", "cubic_cell_side_angstrom": 11.302, "positions_angstrom": {"Ba": [[7.54, 2.57, 5.64], [9.58, 11.16, 8.86], [0.22, 3.03, 2.44], [9.46, 5.82, 7.85], [3.96, 3.08, 6.64], [9.54, 6.34, 3.8], [3.17, 4.93, 11.27]], "Hf": [[3.67, 6.92, 7.64], [8.7, 3.91, 0.31], [6.32, 4.38, 2.72], [5.67, 0.79, 9.45], [7.41, 6.65, 11.15], [5.24, 7.36, 2.47], [6.95, 10.07, 3.75]], "O": [[7.08, 10.61, 9.58], [7.94, 6.99, 5.86], [4.99, 10.59, 4.28], [11.2, 1.42, 4.61], [10.5, 7.72, 6.24], [6.94, 9.99, 5.83], [6.87, 6.49, 9.14], [2.43, 9.96, 9.8], [7.86, 3.15, 2.01], [6.12, 0.15, 2.26], [2.13, 10.08, 1.06], [4.97, 5.72, 3.57], [9.11, 5.53, 10.51], [4.86, 3.74, 1.48], [6.88, 4.46, 10.83], [8.27, 0.54, 3.68], [0.95, 0.89, 9.64], [4.57, 10.38, 0.14], [1.86, 4.38, 6.32], [9.04, 7.67, 0.64], [8.55, 10.77, 0.99], [2.54, 10.73, 3.52], [0.8, 9.83, 7.74], [9.63, 3.61, 6.3], [3.63, 1.06, 9.49], [3.55, 1.06, 1.65], [5.19, 10.42, 8.01], [3.17, 8.53, 6.3], [1.83, 7.44, 10.93], [1.28, 1.42, 6.92], [7.35, 4.89, 4.37], [6.92, 6.15, 1.78], [9.93, 4.94, 1.55], [5.52, 7.78, 7.04], [6.56, 1.18, 11.2], [3.5, 8.49, 2.35], [6.24, 9.09, 2.05], [11.04, 10.41, 2.49], [10.87, 9.73, 10.57], [0.59, 4.68, 11.02], [9.62, 10.72, 6.22], [0.25, 4.6, 4.44], [4.27, 8.0, 9.3], [1.73, 2.31, 0.32], [2.58, 2.21, 4.43], [1.49, 7.36, 4.32], [6.64, 8.45, 10.78], [5.87, 8.07, 4.34], [6.42, 4.72, 6.93], [8.32, 8.75, 8.15], [0.63, 9.92, 4.84], [10.77, 7.17, 9.67], [0.09, 7.85, 1.74], [5.36, 2.93, 3.98], [3.28, 11.26, 6.4], [8.85, 9.2, 4.0], [3.95, 5.82, 5.93], [0.08, 3.48, 8.31], [1.66, 7.24, 7.88], [9.81, 2.42, 10.93], [4.18, 5.1, 8.74], [6.13, 2.44, 8.46], [4.64, 6.95, 0.54], [2.51, 4.4, 2.84]], "Sc": [[7.62, 1.18, 1.69], [6.66, 10.27, 0.32]], "Zr": [[6.38, 8.72, 8.78], [1.81, 0.52, 5.05], [10.04, 11.0, 4.31], [1.4, 9.09, 2.86], [6.09, 6.23, 5.43], [2.12, 5.39, 4.57], [2.2, 0.01, 8.2], [4.2, 10.55, 2.34], [0.88, 8.5, 9.42], [3.78, 2.73, 2.79], [10.86, 6.36, 0.19], [0.33, 2.83, 10.12], [10.04, 9.41, 1.0], [1.05, 8.4, 6.17], [8.66, 8.83, 6.2], [3.54, 8.53, 11.14], [0.21, 3.17, 6.22], [4.83, 9.7, 6.11], [2.5, 0.45, 11.21], [6.09, 4.61, 8.88]]}}, "density": {"method": "The volume that VASP's r²SCAN+rVV10 gave after the learned potential's quench.", "known_error": "It was 4% from the measured density (root mean square) in 45 oxide glasses and dense films.", "g_per_cm3": 5.92}, "thermal_conductivity": {"method": "Calculated by the harmonic theory of Allen and Feldman, in r²SCAN+rVV10 without spin, by our plane-wave PAW DFT code. That relaxed the cell's atoms again at its volume, to 0.003 eV/Å, and found its force constants by perturbation theory, at 500 eV and Γ. They were interpolated to 4×4×4 wavevectors, with the long-ranged forces of the Born charges. A mode's diffusivity sums its couplings to the others by the heat flux, and we gave that sum's delta function a Gaussian's standard deviation of 1.1 meV, which is four spacings of the lower half of the modes. The modes have Bose–Einstein statistics, and the structure is frozen at every temperature. Anharmonicity, the long free paths of sound waves, any electrons' heat and a film's interfaces are left out.", "known_error": "It usually reads low, and it failed its check on films. For about 55 bulk oxide glasses at room temperature, it gave a median 0.8 of the measured value, and 0.65 to 1.1 for eight in ten. About a quarter of those were measured as diffusivities, which we multiplied by our own heat capacities. For 19 oxide and nitride films the median was 0.8 too, but that range was 0.5 to 1.6, and it predicted the changes between one laboratory's films no better than assuming none. In–Zn and In–Ga–Zn oxides read 0.45 to 0.75, and no oxide of Hf or Zr could be checked. Other temperatures are nearly unchecked, and the cold values can be much lower still, as Si₃N₄'s was at 100 K.", "at_300_k_w_per_m_k": 0.726, "along_x_y_and_z_at_300_k_w_per_m_k": [0.742, 0.629, 0.807], "by_temperature_w_per_m_k": {"100 K": 0.365, "150 K": 0.505, "200 K": 0.606, "250 K": 0.677, "300 K": 0.726, "400 K": 0.786, "500 K": 0.819, "600 K": 0.839}}, "dielectric_response": {"method": "Perturbation theory in r²SCAN+rVV10 by our DFT code, on a shifted 2×2×2 mesh, with the ions' part from the harmonic modes at Γ. One soft mode can dominate that part in a cell.", "known_error": "These weren't themselves checked against measurements. In 356 oxide cells both constants were a median 2% above those of a method in VASP, whose static constant erred by about 25% against measured oxides. That one was 1.6 to 1.8 times too high for five of nine films with much La or Zr, and only 0.4 to 0.6 of the four highest measured constants, those of Nb₂O₅, SrTa₂O₆, LaLuO₃ and a bismuth borate.", "electronic_dielectric_constant": 4.14, "static_dielectric_constant": 20.8, "mean_born_charges_e": {"Ba": 2.81, "Hf": 4.69, "O": -2.48, "Sc": 3.79, "Zr": 4.94}}, "run_times": ["r²SCAN+rVV10 relaxation, perturbation theory with a field and Allen–Feldman sums in our DFT code (100 atoms): 729 s on 16 vCPUs (AMD EPYC)."]}